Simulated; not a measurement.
{"material": "amorphous Hf₀.₇Sn₀.₃O₂ on 4H-SiC", "family": "amorphous insulators on GaN and silicon carbide", "design": {"channel": "4H-SiC", "host": "Hf", "guest": "Sn", "share": 0.3, "nitrogen": 0}, "what": "one cell of amorphous Hf₀.₇Sn₀.₃O₂", "formula": "Hf24Sn10O68", "method": "Quenched from the melt with the learned potential PET-MAD, which also gave the vibrations, and relaxed with its cell in r²SCAN (our DFT code). The gap with vibrations is from one snapshot, so its difference from the gap at rest is noisy. A gap is at Γ. It passes over one filled level for every 20 anions, and up to as many empty ones that are spread over fewer than ten atoms. The optical permittivity is from r²SCAN in VASP.", "check_against_measurements": {"summary": "Barriers for holes were compared with 18 photoemission values from three groups, mostly of simple oxides on GaN. A change of insulator within one group's values was 0.63 eV off, against 1.03 eV for predicting no change, but among the metal oxides alone it was hardly better than predicting no change. Barriers for electrons failed the same check (1.6 eV off, no better than no change), and oxynitrides, the interface's own dipole and the other properties are unchecked.", "properties": {"barrier for holes": {"bar": "missed, with an error in a change of 0.63 eV, where 0.5 was allowed and predicting no change gives 1.03", "least_change_taken_as_resolved": "0.65 eV"}}, "failed": {"barrier for electrons": "an error in a change of 1.63 eV, against a bar of 0.50 and 1.60 for predicting no change"}}, "known_limit": "Against 12 measured cases on GaN and SiC, ten of this method's conduction edges were within about 0.8 eV, as often high as low. MgO's was about 3 eV too low, and that of an oxide of Al and Ti 1.5 eV too high. So a change in the barrier for electrons between insulators was no better than predicting none.", "caveats": ["By our own rule, a cell is partly crystallised if its cations' strongest Bragg peak is over half a perfect crystal's. Glassy ones have 0.15 to 0.4 of it, and some lie between.", "The hybrid's gaps of these glasses can miss those of real films by about 2 eV either way. Silica's is 9.9 eV against a measured 8.9 (Afanas'ev and Stesmans, 2000), and MgO's barriers on GaN are 2.3 eV for holes and 0.1 for electrons, against a measured 1.2 and 2.8 (Supardan and colleagues, 2019)."], "quench_ps": 13.8, "partly_crystallised": false, "density_g_cm3": 7.935, "optical_permittivity_zz": 3.886, "gap_ev": {"r2scan": 3.428, "hse06": 4.458, "dielectric_dependent_pbe0": 5.278, "dielectric_dependent_pbe0_with_vibrations": 4.683}, "cations": {"Hf": {"anions_around": 6.542, "median_bond_angstrom": 2.131}, "Sn": {"anions_around": 5.7, "median_bond_angstrom": 2.064}}, "largest_force_left_ev_angstrom": 0.037, "structure_from_learned_potential": {"lattice_angstrom": [[11.189, 0.0, 0.0], [0.0, 11.189, 0.0], [0.0, 0.0, 11.189]], "sites_fractional": [["O", 0.1992, 0.4702, 0.2734], ["Hf", 0.4593, 0.3984, 0.6975], ["Hf", 0.2883, 0.6441, 0.6523], ["Hf", 0.5316, 0.8825, 0.5942], ["O", 0.4057, 0.2391, 0.6291], ["O", 0.4926, 0.0348, 0.6968], ["O", 0.3651, 0.098, 0.2927], ["Hf", 0.7327, 0.0832, 0.0436], ["Hf", 0.0247, 0.6368, 0.5365], ["Sn", 0.9873, 0.7277, 0.2185], ["O", 0.0792, 0.3063, 0.9749], ["O", 0.4098, 0.9902, 0.0988], ["Hf", 0.1713, 0.1522, 0.9419], ["Sn", 0.8647, 0.3068, 0.5882], ["O", 0.4131, 0.608, 0.2362], ["O", 0.4581, 0.5866, 0.6635], ["O", 0.1364, 0.5342, 0.6408], ["O", 0.2263, 0.7291, 0.8026], ["Hf", 0.4012, 0.2271, 0.4406], ["O", 0.6689, 0.9577, 0.1734], ["Sn", 0.8086, 0.7998, 0.6647], ["Hf", 0.7336, 0.8045, 0.099], ["O", 0.9967, 0.4932, 0.4388], ["O", 0.3088, 0.5956, 0.4559], ["O", 0.507, 0.2754, 0.8542], ["O", 0.0927, 0.2789, 0.2162], ["O", 0.6272, 0.457, 0.7451], ["O", 0.649, 0.6387, 0.1427], ["O", 0.8045, 0.9231, 0.9784], ["Hf", 0.5301, 0.0225, 0.2778], ["O", 0.191, 0.9777, 0.6579], ["O", 0.8475, 0.6342, 0.2733], ["Sn", 0.4502, 0.8983, 0.9401], ["O", 0.1291, 0.0606, 0.0969], ["O", 0.2868, 0.5405, 0.0321], ["O", 0.94, 0.914, 0.6715], ["O", 0.5383, 0.5486, 0.9263], ["Hf", 0.2401, 0.9795, 0.2176], ["O", 0.3004, 0.8296, 0.3155], ["O", 0.0905, 0.9953, 0.8755], ["O", 0.6498, 0.3981, 0.0852], ["O", 0.1483, 0.7675, 0.5809], ["Hf", 0.5864, 0.6481, 0.7747], ["O", 0.869, 0.6729, 0.0546], ["O", 0.4674, 0.3608, 0.2925], ["O", 0.9644, 0.6833, 0.7149], ["Hf", 0.1292, 0.4064, 0.7806], ["O", 0.7414, 0.4306, 0.2966], ["O", 0.9008, 0.8742, 0.1794], ["Hf", 0.2392, 0.9104, 0.488], ["O", 0.3036, 0.4589, 0.7591], ["O", 0.6425, 0.7388, 0.6188], ["Sn", 0.6319, 0.2985, 0.2422], ["O", 0.5842, 0.1699, 0.365], ["O", 0.0841, 0.7122, 0.3678], ["O", 0.728, 0.2072, 0.9041], ["O", 0.9466, 0.4337, 0.1303], ["O", 0.4888, 0.8033, 0.7922], ["O", 0.0243, 0.7811, 0.9181], ["Hf", 0.3187, 0.1004, 0.696], ["O", 0.4772, 0.3943, 0.5152], ["O", 0.5783, 0.0373, 0.9278], ["O", 0.0789, 0.5389, 0.9087], ["O", 0.6017, 0.6156, 0.4134], ["O", 0.8572, 0.7061, 0.5109], ["Hf", 0.4778, 0.6344, 0.0681], ["Hf", 0.2456, 0.6525, 0.2983], ["Hf", 0.9998, 0.9388, 0.0261], ["Sn", 0.9131, 0.6252, 0.8815], ["O", 0.3511, 0.762, 0.0148], ["O", 0.7862, 0.2073, 0.1789], ["Hf", 0.1885, 0.6929, 0.98], ["Sn", 0.7859, 0.5195, 0.1341], ["O", 0.241, 0.2915, 0.4501], ["Hf", 0.7656, 0.5657, 0.4262], ["O", 0.6997, 0.9487, 0.6873], ["Hf", 0.0919, 0.349, 0.3836], ["O", 0.3467, 0.0553, 0.5163], ["O", 0.5709, 0.169, 0.1241], ["Hf", 0.085, 0.8569, 0.7466], ["O", 0.8094, 0.4829, 0.9309], ["O", 0.5729, 0.791, 0.0159], ["Hf", 0.15, 0.4409, 0.1029], ["O", 0.2992, 0.2447, 0.0325], ["O", 0.3725, 0.8041, 0.5753], ["O", 0.1456, 0.9936, 0.3627], ["O", 0.2021, 0.2271, 0.776], ["O", 0.5517, 0.9263, 0.4231], ["O", 0.9627, 0.2494, 0.4566], ["Sn", 0.949, 0.2547, 0.1188], ["O", 0.1338, 0.8354, 0.1178], ["O", 0.1075, 0.6198, 0.1394], ["O", 0.777, 0.4518, 0.5545], ["Hf", 0.6502, 0.1011, 0.7567], ["Sn", 0.4478, 0.1625, 0.9943], ["Hf", 0.6617, 0.3811, 0.9038], ["O", 0.9187, 0.1087, 0.025], ["O", 0.7588, 0.7056, 0.8186], ["O", 0.7334, 0.2086, 0.6498], ["O", 0.3383, 0.0501, 0.8809], ["O", 0.9777, 0.3528, 0.7144], ["Sn", 0.4637, 0.516, 0.3881]]}, "structure_after_r2scan": {"lattice_angstrom": [[11.335, -0.048, 0.322], [-0.048, 10.951, -0.167], [0.322, -0.167, 11.069]], "sites_fractional": [["O", 0.239, 0.438, 0.258], ["Hf", 0.4666, 0.4031, 0.6953], ["Hf", 0.2843, 0.6318, 0.6502], ["Hf", 0.5337, 0.8537, 0.5817], ["O", 0.4138, 0.2384, 0.6264], ["O", 0.4948, 0.025, 0.6769], ["O", 0.3696, 0.0897, 0.2891], ["Hf", 0.7349, 0.0884, 0.0319], ["Hf", 0.0136, 0.6315, 0.5371], ["Sn", 0.9806, 0.7195, 0.2197], ["O", 0.0802, 0.3084, 0.9746], ["O", 0.4081, 0.9929, 0.0893], ["Hf", 0.1711, 0.1476, 0.9418], ["Sn", 0.8633, 0.3249, 0.5914], ["O", 0.4054, 0.6067, 0.2411], ["O", 0.4564, 0.5951, 0.6887], ["O", 0.1219, 0.5304, 0.6455], ["O", 0.2252, 0.7285, 0.806], ["Hf", 0.4034, 0.2254, 0.4388], ["O", 0.6583, 0.9492, 0.1445], ["Sn", 0.8153, 0.8127, 0.6903], ["Hf", 0.7322, 0.7986, 0.0544], ["O", 0.0821, 0.5119, 0.4111], ["O", 0.3126, 0.5795, 0.4645], ["O", 0.5132, 0.2715, 0.8481], ["O", 0.085, 0.2818, 0.2053], ["O", 0.6338, 0.4662, 0.7404], ["O", 0.6346, 0.658, 0.1482], ["O", 0.8172, 0.934, 0.9617], ["Hf", 0.5314, 0.0133, 0.272], ["O", 0.1926, 0.9716, 0.6605], ["O", 0.8357, 0.6399, 0.3052], ["Sn", 0.4468, 0.8986, 0.9299], ["O", 0.1366, 0.0562, 0.1008], ["O", 0.3018, 0.5407, 0.02], ["O", 0.9435, 0.9277, 0.7055], ["O", 0.5411, 0.5337, 0.9371], ["Hf", 0.2406, 0.967, 0.217], ["O", 0.2879, 0.8142, 0.3129], ["O", 0.0987, 0.9895, 0.8825], ["O", 0.6575, 0.4037, 0.0895], ["O", 0.1431, 0.7571, 0.5809], ["Hf", 0.5865, 0.6537, 0.7979], ["O", 0.861, 0.6546, 0.0649], ["O", 0.4588, 0.3555, 0.2928], ["O", 0.9543, 0.6843, 0.7206], ["Hf", 0.1251, 0.3976, 0.7743], ["O", 0.6781, 0.4599, 0.3303], ["O", 0.8876, 0.8608, 0.1679], ["Hf", 0.2366, 0.9029, 0.4842], ["O", 0.2975, 0.4527, 0.7394], ["O", 0.6684, 0.7154, 0.6335], ["Sn", 0.6243, 0.2988, 0.2431], ["O", 0.5822, 0.1642, 0.3616], ["O", 0.0706, 0.7282, 0.3687], ["O", 0.7299, 0.2049, 0.8922], ["O", 0.908, 0.4406, 0.1573], ["O", 0.4911, 0.8106, 0.7753], ["O", 0.0207, 0.774, 0.928], ["Hf", 0.3245, 0.0941, 0.6885], ["O", 0.4914, 0.4031, 0.5139], ["O", 0.5783, 0.035, 0.9138], ["O", 0.0829, 0.5367, 0.9051], ["O", 0.5737, 0.6602, 0.4425], ["O", 0.8645, 0.742, 0.5184], ["Hf", 0.4637, 0.6352, 0.0713], ["Hf", 0.2233, 0.6209, 0.3175], ["Hf", 0.9985, 0.9408, 0.0354], ["Sn", 0.9186, 0.615, 0.8869], ["O", 0.3451, 0.7663, 0.0158], ["O", 0.7766, 0.2088, 0.1809], ["Hf", 0.1844, 0.6878, 0.9853], ["Sn", 0.7594, 0.5332, 0.173], ["O", 0.2417, 0.2811, 0.4596], ["Hf", 0.7411, 0.6173, 0.4667], ["O", 0.7013, 0.9496, 0.672], ["Hf", 0.1088, 0.3361, 0.3767], ["O", 0.3443, 0.0513, 0.5091], ["O", 0.5688, 0.1729, 0.1153], ["Hf", 0.0877, 0.8516, 0.752], ["O", 0.822, 0.4655, 0.8939], ["O", 0.5665, 0.7734, 0.9801], ["Hf", 0.1948, 0.4118, 0.0933], ["O", 0.2998, 0.2596, 0.0312], ["O", 0.3687, 0.7992, 0.5706], ["O", 0.1508, 0.0005, 0.3669], ["O", 0.2043, 0.2201, 0.7753], ["O", 0.553, 0.9177, 0.4149], ["O", 0.9568, 0.2731, 0.4476], ["Sn", 0.9389, 0.2725, 0.1181], ["O", 0.1229, 0.8276, 0.1211], ["O", 0.1129, 0.5985, 0.1506], ["O", 0.8482, 0.5011, 0.5483], ["Hf", 0.6413, 0.1057, 0.7416], ["Sn", 0.4484, 0.1645, 0.9919], ["Hf", 0.6688, 0.385, 0.9002], ["O", 0.9234, 0.1156, 0.0307], ["O", 0.7594, 0.7182, 0.8565], ["O", 0.7217, 0.2312, 0.6383], ["O", 0.3396, 0.0546, 0.8793], ["O", 0.9776, 0.3336, 0.7149], ["Sn", 0.4751, 0.5232, 0.3832]]}, "run_times": ["r²SCAN and HSE06 on the channel's crystal in our DFT code (8 atoms): 8 s on 16 vCPUs (Intel Xeon).", "melt, quench and vibrations of the glass with PET-MAD, 6 runs (102 atoms): 1,607 to 2,035 s each on 4 vCPUs (AMD EPYC).", "r²SCAN relaxation of the glass in our DFT code, 6 runs (102 atoms): 215 to 489 s each on 16 vCPUs (AMD EPYC, Intel Xeon).", "levels of the glass in our DFT code, once with HSE06 and twice with dielectric-dependent PBE0, 6 runs (102 atoms): 404 to 1,233 s each on 16 vCPUs (AMD EPYC, Intel Xeon).", "melt and quench of the insulator on the channel with PET-MAD, 10 runs (279 atoms): 1,294 to 2,071 s each on 16 vCPUs (AMD EPYC).", "r²SCAN relaxation of the stack in our DFT code, 10 runs (375 atoms): 292 to 770 s each on 16 vCPUs (AMD EPYC, Intel Xeon)."]}